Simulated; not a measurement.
{"formula": "Zr6C5O", "space_group": "C2/m", "property": "relaxed structure and formation energy", "method": {"name": "r²SCAN", "program": "dft", "known_error": "On alloys and other crystals with few anions or none in our tests, it missed measured formation enthalpies by 0.05 eV per atom and volumes by 1.5% on average. Its competing phases and elements may have used any of our builds. Put on one zero, their energies agreed within 0.13 meV per atom in nine of ten, but about one magnetic run in fifty ended in another state."}, "notes": ["A learned potential took the relaxation's first steps, and DFT finished it. No distortion of lower symmetry was looked for, except any that an order of spins or orbitals brings, so the crystal may be unstable against one.", "The hull is built from a list of measured and predicted phases of these elements, in the same method. Most of those were relaxed by a learned potential and then loosely by DFT, which in a few left the potential's cell as it was.", "In our tests the cohesive energies of 22 transition metals missed by 0.4 eV per atom on average, and a compound carries its elements' errors in proportion.", "The states at the Fermi level are averaged over about 0.1 eV.", "A label such as Zr1 counts that element's sites, in the structure's order.", "The formation energy is relative to ω-Zr (lower in r²SCAN than its usual form), graphite and O₂ molecules.", "Our list of phases has no other structure of this formula, so none was compared."], "structure": {"cell": {"a": 5.75, "b": 9.955, "c": 5.75, "beta": 109.55}, "sites": [["Zr", "4i", 0.2447, 0, 0.7567], ["Zr", "8j", 0.2457, 0.1701, 0.2474], ["C", "2a", 0, 0, 0], ["C", "4g", 0, 0.3326, 0], ["C", "4h", 0, 0.1672, 0.5], ["O", "2d", 0, 0.5, 0.5]], "relaxed_in": "r²SCAN", "before_relaxation": {"source": "a calculated one from the Alexandria database", "space_group": "C2/m", "cell": {"a": 5.776, "b": 10.004, "c": 5.769, "beta": 109.59}, "sites": [["Zr", "4i", 0.2446, 0, 0.7565], ["Zr", "8j", 0.2456, 0.1704, 0.2472], ["C", "2a", 0, 0, 0], ["C", "4g", 0, 0.3325, 0], ["C", "4h", 0, 0.1671, 0.5], ["O", "2d", 0, 0.5, 0.5]]}}, "values": {"formation_energy_eV_per_atom": -1.377, "energy_above_hull_meV_per_atom": 0, "cohesive_energy_eV_per_atom": 7.63, "band_gap_eV": 0.0, "states_at_fermi_level_per_eV_per_atom": 0.21, "unenhanced_sommerfeld_coefficient_mJ_per_K2_per_mol_of_atoms": 0.49, "density_g_per_cm3": 6.68, "volume_Å3_per_atom": 12.92, "magnetic_order": "none", "dimensions_of_bonding": 3, "is_polar": false, "nearest_neighbours_Å": {"Zr–C": 2.29, "Zr–O": 2.39}, "neighbours": {"Zr1": "5 C (1 at 2.29 and 4 at 2.35 Å) and 1 O at 2.40 Å [ZrC₅O octahedron]", "Zr2": "5 C at 2.30 to 2.36 Å and 1 O at 2.39 Å [ZrC₅O octahedron]", "C1": "6 Zr (2 at 2.29 and 4 at 2.35 Å)", "C2": "6 Zr (2 at 2.30, 2 at 2.35 and 2 at 2.36 Å)", "C3": "6 Zr (2 at 2.33, 2 at 2.34 and 2 at 2.35 Å)", "O": "6 Zr (4 at 2.39 and 2 at 2.40 Å)"}, "shortest_distances_of_other_pairs_Å": {"Zr–Zr": 3.27}, "lowest_mixture_of_other_formulas": [{"formula": "Zr5C4O", "space_group": "Immm", "share_of_atoms": 0.833, "formation_energy_eV_per_atom": -1.427, "structure_is_from": "Alexandria"}, {"formula": "ZrC", "space_group": "Fm-3m", "share_of_atoms": 0.167, "formation_energy_eV_per_atom": -1.003, "structure_is_from": "the Materials Project"}], "energy_above_that_mixture_meV_per_atom": -21}, "notes_on_the_results": {"notes": ["Through its 5 C and 1 O, each Zr shares edges with 12 Zr, and corners with 6 Zr (Zr–C/O–Zr 178 to 180°).", "The relaxed crystal is itself among the listed phases, one from Alexandria.", "No lower state came from starting with parallel spins."]}, "run_times": {"relaxation_and_ground_state": ["The learned potential PET-MAD, first guess at the structure, which DFT may not use (12 atoms): 13 s on 4 vCPUs (Intel Xeon).", "r²SCAN single point, 4 runs (12 atoms): from 6 s (4×4×4 k-mesh, spin-polarised) to 18 s (6×6×6 k-mesh, spin-polarised, light settings) on 4 vCPUs, summing to 48 s.", "r²SCAN single point (12 atoms, 6×6×6 k-mesh, spin-polarised, light settings): 5 s on 16 vCPUs (AMD EPYC).", "r²SCAN relaxation (12 atoms, 294 k-points, 5 steps): 4 s on one H100 GPU.", "r²SCAN single point with band energies (12 atoms, 288 k-points, bands at 454 k-points): 59 s on 4 vCPUs (Intel Xeon Platinum 8259CL).", "Together these used 9.3 vCPU-minutes and 4 s of an H100."]}}